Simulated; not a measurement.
{"formula": "RbSc(SeO3)2", "space_group": "P6_3mc", "property": "the gap and the moments in a hybrid functional", "method": {"name": "a hybrid functional, starting from the crystal as relaxed in r²SCAN", "program": "dft", "settings": {"hybrid": "r2SCAN0"}, "run_in": "r²SCAN0", "as_run": ["The DFT code calculated the crystal as relaxed in r²SCAN, with no atom moved, in r²SCAN0, which has 25% exact exchange at every range, with the rest of exchange and correlation from r²SCAN."], "in_general": "Bands and any moments are made self-consistent in the hybrid from the ground state's magnetic order, with atoms held and without spin–orbit coupling. The less a crystal screens, the more exact exchange it needs. In our tests against 125 nonmagnetic solids' measured gaps, HSE06 was mostly nearer where PBE0 gave under 5 eV, which averaged 0.5 too wide. PBE0 was nearer above. Beyond 6.5 eV both fell short. The DFT code gives the levels and the moments, and our own scripts find the band edges among them."}, "notes": ["The DFT code calculated the crystal as relaxed in r²SCAN, with no atom moved, in r²SCAN0, which has 25% exact exchange at every range, with the rest of exchange and correlation from r²SCAN."], "structure": {"cell": {"a": 5.622, "c": 12.263}, "sites": [["Rb", "2b", "1/3", "2/3", 0], ["Sc", "2b", "1/3", "2/3", 0.3092], ["Se", "2a", 0, 0, 0.3441], ["Se", "2b", "1/3", "2/3", 0.6527], ["O", "6c", 0.1559, 0.8441, 0.4084], ["O", "6c", 0.4904, 0.5096, 0.7119]], "relaxed_in": "r²SCAN", "starting_structure": "a measured one from the Crystallography Open Database"}, "values": {"band_gap_by_r²SCAN0_in_eV": 7.0}, "notes_on_the_results": {"notes": ["Band gap (r²SCAN0): 7.00 eV, indirect, from a point near k = (0.12, 0, 0) to M. The least direct gap is 7.02 eV, at Γ. r²SCAN's own gap is 4.72 eV, from a point near k = (0.12, 0, 0) to Γ, and its least direct gap is 4.73 eV. Here k is in the reciprocal axes of the conventional cell."]}, "run_times": {"this_calculation": ["r²SCAN0 single point with band energies (20 atoms, 32 k-points, bands at 3 k-points): 47 s on 16 vCPUs (AMD EPYC)."]}}